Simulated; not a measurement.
{"formula": "DyAuSn", "space_group": "P6_3mc", "property": "Mössbauer parameters", "of": {"nucleus": "119Sn"}, "method": {"name": "r²SCAN", "program": "our DFT code", "known_error": "In our tests its isomer shifts missed 27 measured ones by 0.12 mm/s on average, and its splittings were typically a quarter off, and too large for tin(II)."}, "notes": ["The parameters are for atoms at rest. Velocities are for the γ ray of 23.87 keV. The splitting has the sign of eQVzz, for the excited level's tabulated quadrupole moment Q of −132 mb (Stone, IAEA, INDC(NDS)-0833, 2021).", "The isomer shift is against CaSnO₃ or SnO₂, from the density at the nucleus by a straight line that is fitted to the measured shifts of 27 sites. How well it ranks similar crystals hasn't been tested. Any hyperfine field from the 4f moments of Dy is left out.", "Spin–orbit coupling is left out, which can move the gradients at and beside Au and Sn. In our tests it moved some heavy elements' by next to nothing, and Bi's in Bi₂Se₃ by over half.", "The remaining notes are on the crystal's structure and ground state.", "A real form can lie above another if it is made at high pressure or temperature. DFT can also misrank two forms, as r²SCAN puts rutile above anatase, and hcp Co above bcc.", "Dy is calculated as trivalent, with its 4f electrons held in the core, so their moment and levels are left out. Its PAW file is pslibrary's, regenerated with an added f projector that was set by agreement with VASP.", "The ground state's values with spin–orbit coupling are our DFT code's without it, plus the changes that VASP finds in r²SCAN, since our DFT code can't add it with our PAW files that hold 4f electrons in the core."], "values": {"sites": {"Sn": {"isomer_shift_mm_per_s": 1.68, "quadrupole_splitting_mm_per_s": -0.72, "Vzz_1e21_V_per_m2": 8.67, "asymmetry": 0, "Vzz_axis": "along c (towards a neighbouring Au)"}}}, "structure": {"cell": {"a": 4.66, "c": 7.454}, "sites": [["Dy", "2a", 0, 0, 0], ["Au", "2b", "1/3", "2/3", 0.1682], ["Sn", "2b", "1/3", "2/3", 0.7737]], "relaxed_in": "r²SCAN", "starting_structure": "a calculated one from the Materials Project"}, "ground_state": {"method": "r²SCAN", "program": "our DFT code", "energy_above_hull_meV_per_atom": 58, "magnetic_order_without_4f_moments": "none"}, "notes_on_the_results": {"notes": ["By Löwdin's projections, Sn's valence shell holds 1.41 s and 3.27 p electrons, of which the p orbital along the axis of Vzz holds 1.02 electrons, and the two across it 1.13 each on average. These counts move charge from anions to cations, so they compare only between sites with like neighbours, and to about 0.03 electron. In our tests an imbalance of under 0.2 electron followed the gradient poorly. In a few test crystals an s electron was worth about +3.6 mm/s of shift, and a p electron −0.4.", "The remaining notes are on the crystal's structure and ground state.", "The crystal lies 58 meV per atom above another structure of this formula, one built by analogy with a form of HoAuSn, in space group F-43m."]}, "run_times": {"this_property": ["Our DFT code, r²SCAN single point with electric field gradients, 2 runs (6 atoms): 31 s (1,764 k-points) and 55 s (3,300 k-points) on 4 vCPUs (AMD EPYC).", "Our DFT code, r²SCAN single point (6 atoms, 847 k-points): 25 s on 4 vCPUs (AMD EPYC).", "Together these used 7.4 vCPU-minutes."]}}